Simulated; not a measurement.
{"formula": "Cu2GeS3", "space_group": "Cc", "property": "point defect", "of": {"defect": "interstitial Cu"}, "method": {"name": "r²SCAN supercell at one k-point, searched from several starting structures in PBEsol, corrected for its size, and set against HSE06's band edges", "program": "VASP 6.6.1, with our DFT code for the band edges and the permittivity, and pydefect 0.10.1 for the correction", "known_error": "This sort of defect wasn't checked systematically, but donors' levels deeper than 0.1 eV were 0.4 eV from measured ones on average, and anion vacancies' 0.6 eV; formation energies were 0.5 eV off for Schottky and Frenkel pairs, nearly all in halides, and a like calculation of neutral oxygen vacancies was 0.8 eV off."}, "notes": ["Where Cu has a partly filled d or f shell, its levels are less sure, since r²SCAN misplaces such a shell.", "The remaining notes are on the crystal's structure and ground state.", "r²SCAN puts Cu's and Ag's filled d levels too high, so such a compound's gap is typically 0.6 to 1.1 eV too narrow, and can close."], "caution": "Some of these results are doubtful; see the notes after them.", "structure": {"cell": {"a": 6.423, "b": 11.211, "c": 6.443, "beta": 109.05}, "sites": [["Cu", "4a", 0, 0.0848, 0], ["Cu", "4a", 0.0043, 0.2521, 0.4993], ["Ge", "4a", 0.02, 0.4126, 0.0186], ["S", "4a", 0.3796, 0.0824, 0.1328], ["S", "4a", 0.3807, 0.2471, 0.6259], ["S", "4a", 0.384, 0.4155, 0.1243]], "relaxed_in": "r²SCAN", "starting_structure": "a calculated one from the Materials Project"}, "values": {"host_band_gap_eV": 1.19, "stable_charges": [1, -1], "further_charges_may_be_stable": true, "transition_levels": [{"charges": "+1/-1", "above_valence_band_eV": 1.18, "below_conduction_band_eV": 0.02}], "formation_energy_with_fermi_level_at_valence_band_top_eV": {"+1": 1.02, "-1": 3.38}, "formation_energy_with_fermi_level_in_mid_gap_eV": 1.62, "growth_for_these_energies": {"favours_the_defect": "most", "chemical_potentials_from_elements_at_0_K_eV": {"Cu": -0.35}, "in_equilibrium_with": ["the phases into which the crystal would decompose, in its place", "elemental Ge", "solid Cu₅Ge₂S₇ (structure by analogy)"]}}, "ground_state": {"method": "r²SCAN", "program": "our DFT code", "energy_above_hull_meV_per_atom": 9, "magnetic_order": "none"}, "notes_on_the_results": {"notes": ["Charges from +3 to −1 were calculated, in a supercell of 48 atoms whose images lie 9.8 Å apart. There, at one mean-value k-point, away from Γ, VASP relaxed ten defect structures with PBEsol, and then, with r²SCAN, the best at each charge that the defect held. A relaxation stops, often at its first step in the second functional, once it is predicted to gain under 4 meV more in the first or 8 meV in the second, and that gain is counted. One that runs out of steps may have up to 50 meV left. The size correction (after Kumagai and Oba) uses a static permittivity of 10.9 to 13.5 by axis, from our DFT code's perturbation theory with r²SCAN. That functional gives this crystal a direct gap of only 0.43 eV, so the permittivity is a rough one, from a coarse k-mesh that avoids the points of high symmetry.", "Aligned by the mean electrostatic potential, HSE06's valence-band top lies 0.62 eV below r²SCAN's, and its conduction-band bottom 0.12 eV above r²SCAN's, whose gap is 0.45 eV with the supercell's settings. Unless it is said below, a deep level stays put while those edges move, so its depth changes by that edge's shift.", "The level (+1/−1) takes more than one electron at once, but there the charge 0 lies 0.00 eV higher by a hydrogen-like estimate, so near that a negative U isn't shown.", "At a charge of +1, it has 3 S at 2.22 to 2.30 Å and 3 Cu at 2.39 to 2.43 Å. At a charge of −1, it has 4 S at 2.33 to 2.75 Å, 3 Cu at 2.48 to 2.60 Å and 1 Ge at 2.62 Å, and one Ge atom has moved 0.8 Å away from it.", "These energies put the crystal 9 meV per atom above its competing phases of other formulas, which is within the functional's error, so it is taken as level with them, which narrows the chemical potentials' range or fixes them. From its element at 0 K, whatever else that would form, it costs 0.35 eV less.", "The level (+1/−1) lies so near the conduction-band bottom that the charge −1 may not be stable. Only its likeliest places were calculated, so a lower one may have been missed. Only the nearest neighbours are listed, so longer bonds may be left out."]}, "run_times": {"this_property": ["Our DFT code, r²SCAN single point (12 atoms, 36 k-points): 11 s on 4 vCPUs (AMD EPYC).", "Our DFT code, HSE06 single point with band energies (12 atoms, 80 k-points, bands at 3 k-points): 2.4 min on 16 vCPUs (AMD EPYC).", "Our DFT code, r²SCAN single point with band energies (12 atoms, 100 k-points, bands at 4 k-points): 19 s on 4 vCPUs (AMD EPYC).", "Our DFT code, r²SCAN DFPT permittivity and Born charges with their ground state (12 atoms, 36 k-points): 2.9 min on 16 vCPUs (AMD EPYC).", "Our DFT code, r²SCAN DFPT Γ-point phonons with their ground state (12 atoms, 36 k-points): 16 min on 16 vCPUs (AMD EPYC).", "pydefect, finite-size charge corrections, 10 runs: 2 to 3 s each on 4 vCPUs (AMD EPYC), summing to 28 s.", "Its runs, timed or not, include those on the perfect crystal, and any on an element, but not those behind its hull of competing phases."]}}